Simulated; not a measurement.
{"formula": "Ga2S3", "space_group": "Cc", "property": "point defect", "of": {"defect": "P on S's site", "site": ["S", "4a", 0.3631, 0.4129, 0.117]}, "method": {"name": "HSE06 supercell at one k-point, with the atoms held where r²SCAN left them after a search in PBEsol, and corrected for its size", "program": "VASP 6.6.1, with our DFT code for the band gap and the permittivities, and pydefect 0.10.1 for the correction", "known_error": "Only two deep acceptors' levels were checked, which were 0.06 and 0.13 eV deeper than measured."}, "notes": ["Only the nearest neighbours are listed, so longer bonds may be left out.", "The remaining notes are on the crystal's structure and ground state.", "The gap in r²SCAN is typically 20 to 30% too narrow, by our tests."], "caution": "Some of these results are doubtful; see the notes after them.", "values": {"host_band_gap_eV": 2.94, "stable_charges": [1, 0, -1], "transition_levels": [{"charges": "+1/0", "above_valence_band_eV": 0.29, "below_conduction_band_eV": 2.65}, {"charges": "0/-1", "above_valence_band_eV": 0.82, "below_conduction_band_eV": 2.13}]}, "structure": {"cell": {"a": 11.254, "b": 6.459, "c": 7.059, "beta": 121.07}, "sites": [["Ga", "4a", 0, 0.0663, 0], ["Ga", "4a", 0.159, 0.4024, 0.4902], ["S", "4a", 0.0304, 0.4128, 0.1076], ["S", "4a", 0.202, 0.0894, 0.6343], ["S", "4a", 0.3631, 0.4129, 0.117]], "relaxed_in": "r²SCAN", "starting_structure": "a measured one from the Crystallography Open Database"}, "ground_state": {"method": "r²SCAN", "program": "our DFT code", "energy_above_hull_meV_per_atom": 0, "magnetic_order": "none"}, "notes_on_the_results": {"notes": ["Charges from +3 to −1 were calculated, in a supercell of 50 atoms whose images lie 9.7 Å apart. There, at one mean-value k-point, away from Γ, VASP relaxed 16 defect structures with PBEsol, and then, with r²SCAN, the best at each charge that the defect held. A relaxation stops, often at its first step in the second functional, once it is predicted to gain under 4 meV more in the first or 8 meV in the second, and that gain is counted. One that runs out of steps may have up to 50 meV left. The size correction (after Kumagai and Oba) uses a static permittivity of 7.8 to 11.7 by axis. Of three sites it is on the one that is lowest at a charge of −1, by 0.00 and 0.89 eV in PBEsol. Its other charges were started only there, and on another site its levels may differ.", "VASP then ran HSE06 on four of the defect's structures and on the perfect cell, with the atoms held. Those are the states that were stable in r²SCAN or might become so, and the hybrid hasn't tested any other charge. The valence-band top is the perfect cell's highest level, moved by r²SCAN's step from its k-point to the true top, and the gap of 2.9 eV is HSE06's by our DFT code.", "As the Fermi level rises through the gap, the defect's charge goes from +1 to 0, then −1. (+1/0) lies 0.29 eV above the valence-band top and 2.65 eV below the conduction-band bottom. (0/−1) lies 0.82 eV above the valence-band top and 2.13 eV below the conduction-band bottom.", "Counting from the valence-band top, the study from r²SCAN's energies, in the same gap, has (+1/0) at 0.12 eV; (0/−1) at 0.86 eV.", "At a charge of −1, it has 3 Ga at 2.29 Å, where S had 3 Ga at 2.32 Å, and lies 0.3 Å off the site. At a charge of 0, with one unpaired electron and 63% of the atoms' spin on one P, it has 3 Ga at 2.33 to 2.35 Å, where S had 3 Ga at 2.32 Å. At a charge of +1, it has 1 S at 2.30 Å and 3 Ga at 2.36 to 2.60 Å, where S had 3 Ga at 2.32 Å, and lies 0.5 Å off the site, and one S atom has moved 0.8 Å towards the defect's site.", "HSE06 often makes so wide a gap too narrow, by a few tenths of an eV or, in the widest, by over 2 eV, so levels may lie further from one edge or both than is given, and one just inside the true gap may be missed."]}, "run_times": {"this_property": ["Our DFT code, r²SCAN single point (10 atoms, 48 k-points): 10 s on 4 vCPUs (AMD EPYC).", "Our DFT code, HSE06 single point with band energies (10 atoms, 48 k-points, bands at 3 k-points): 65 s on 16 vCPUs (AMD EPYC).", "Our DFT code, r²SCAN single point with band energies (10 atoms, 100 k-points, bands at 4 k-points): 10 s on 4 vCPUs (AMD EPYC).", "Our DFT code, r²SCAN DFPT Γ-point phonons, permittivity and Born charges with their ground state (10 atoms, 72 k-points, further k-points of its own for the field's response): 42 s on 16 vCPUs (AMD EPYC).", "pydefect, finite-size charge corrections, 20 runs: 2 to 3 s each on 4 vCPUs, summing to 48 s.", "Its runs, timed or not, include those on the perfect crystal, and the semilocal search for the defect's structures."]}}